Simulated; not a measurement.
{"formula": "Ba4Nb3O10", "space_group": "I4/mmm", "property": "Raman spectrum", "method": {"name": "harmonic modes at Γ, from force constants by perturbation theory in r²SCAN", "program": "The DFT code, with our own scripts for the modes and their symmetries", "known_error": "In our tests on 8 metals, half of 23 measured Raman lines were met within 2.1%, but three were 13 to 15% off."}, "notes": ["Only a few kinds of bond are examined in naming a mode's motion, so it may also stretch others.", "The lines' areas aren't calculated.", "The k-points can move a metal's low modes far: in our tests a denser mesh raised one by half in one metal, and made a large imaginary one real in another."], "caution": "Some of these results are doubtful; see the notes after them.", "values": {"lines_allowed_by_symmetry": 14, "strongest_line_cm-1": null, "strongest_line_percent_of_area": null, "strongest_line_efficiency_1e-9_per_cm_per_sr": null, "total_efficiency_1e-9_per_cm_per_sr": null, "lines": [{"frequency_cm-1": 57, "symmetry": "Eg", "kinetic_energy_and_motion": "Ba 63%, Nb 25%"}, {"frequency_cm-1": 91, "symmetry": "Eg", "kinetic_energy_and_motion": "Ba 100%"}, {"frequency_cm-1": 106, "symmetry": "A1g", "kinetic_energy_and_motion": "Ba 86%"}, {"frequency_cm-1": 135, "symmetry": "Eg", "kinetic_energy_and_motion": "Nb 38%, Ba 36%, O 26%"}, {"frequency_cm-1": 137, "symmetry": "A1g", "kinetic_energy_and_motion": "Ba 98%"}, {"frequency_cm-1": 177, "symmetry": "A1g", "kinetic_energy_and_motion": "Nb 63%, O 22%, Ba 15%"}, {"frequency_cm-1": 232, "symmetry": "Eg", "kinetic_energy_and_motion": "O 86%"}, {"frequency_cm-1": 314, "symmetry": "Eg", "kinetic_energy_and_motion": "O 97%"}, {"frequency_cm-1": 329, "symmetry": "B1g", "kinetic_energy_and_motion": "O 100%"}, {"frequency_cm-1": 369, "symmetry": "Eg", "kinetic_energy_and_motion": "O 81%, Nb 19%"}, {"frequency_cm-1": 414, "symmetry": "A1g", "kinetic_energy_and_motion": "O 85%, Nb 15%"}, {"frequency_cm-1": 514, "symmetry": "Eg", "kinetic_energy_and_motion": "O 98%; stretches Nb–O"}, {"frequency_cm-1": 522, "symmetry": "A1g", "kinetic_energy_and_motion": "O 91%; stretches Nb–O"}, {"frequency_cm-1": 548, "symmetry": "A1g", "kinetic_energy_and_motion": "O 96%; stretches Nb–O"}], "optical_modes_by_where_symmetry_allows_them": {"Raman": "6A1g + B1g + 7Eg", "infrared": "7A2u + 9Eu", "neither Raman nor infrared": "2B2u"}}, "structure": {"cell": {"a": 4.107, "c": 29.717}, "sites": [["Ba", "4e", 0, 0, 0.2972], ["Ba", "4e", 0, 0, 0.432], ["Nb", "2a", 0, 0, 0], ["Nb", "4e", 0, 0, 0.1379], ["O", "4c", 0, 0.5, 0], ["O", "4e", 0, 0, 0.0696], ["O", "4e", 0, 0, 0.2067], ["O", "8g", 0, 0.5, 0.138]], "relaxed_in": "r²SCAN", "starting_structure": "a calculated one from the Alexandria database"}, "ground_state": {"method": "r²SCAN", "program": "dft", "energy_above_hull_meV_per_atom": 0, "magnetic_order": "none"}, "notes_on_the_results": {"notes": ["In r²SCAN the crystal has no gap, so any laser would be in resonance.", "A separate calculation of its harmonic spectrum, by frozen waves, found no imaginary mode at its own wavevectors."]}, "run_times": {"this_property": ["r²SCAN DFPT Γ-point phonons with their ground state (17 atoms, 400 k-points): 46 min on 16 vCPUs (AMD EPYC)."]}}